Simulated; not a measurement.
{"formula": "FeCo6Ge", "space_group": "P-6m2", "property": "magnetic moments under pressure", "method": {"name": "r²SCAN, from cells of slightly less and more volume with the shape and atoms relaxed, at 0 K", "program": "dft", "known_error": "In our tests of r²SCAN on three strongly magnetic metals, the net moment's fall with pressure was within 12% of the measured one in two of them, but three times too small in YFe₂, and in 29 crystals whose d ln m/d ln V was 1 or more, another meta-GGA found no magnetic order in half, and typically differed by a factor of two in the rest."}, "notes": ["The remaining notes are on the crystal's structure and ground state.", "r²SCAN puts the magnetic metals Cr, Fe and Co too low in energy beside many of their compounds, so one that has been made can seem unstable, most of all where that element is among its competing phases.", "r²SCAN can give a metal moments that are too large, or that the real one lacks, and can choose the wrong order."], "caution": "Some of these results are doubtful; see the notes after them.", "values": {"log_moment_slope_with_log_volume": 0.69, "hydrostatic_bulk_modulus_GPa": 194}, "structure": {"cell": {"a": 5.008, "c": 4.107}, "sites": [["Fe", "1a", 0, 0, 0], ["Co", "3j", 0.5011, 0.4989, 0], ["Co", "3k", 0.833, 0.167, 0.5], ["Ge", "1d", "1/3", "2/3", 0.5]], "relaxed_in": "r²SCAN", "starting_structure": "a calculated one from the Alexandria database"}, "ground_state": {"method": "r²SCAN", "program": "dft", "energy_above_hull_meV_per_atom": 158, "magnetic_order": "ferromagnetic"}, "notes_on_the_results": {"notes": ["With 2% less and more volume (steps of 0.02 in ln V), and the shape and atoms relaxed, in the same magnetic order, the pressure changes by +4.11 and −3.66 GPa, which is a bulk modulus of 194 GPa. Each 1% of volume changes a by 0.28% and c by 0.45%.", "The integral of the spin density's size, which is 1.83 μB per atom, changes by −1.44% when squeezed and by +1.32% when stretched, so d ln m/d ln V is 0.69. The net moment changes by −0.179 and +0.166 μB per formula unit.", "Its elastic constants didn't settle whether the structure is mechanically stable, and these results are for it with its symmetry kept."]}, "run_times": {"this_property": ["r²SCAN relaxation in a fixed cell, 5 runs (8 atoms, 1,200 k-points, spin-polarised): from 17 s (1 step) to 37 s (3 steps) on 16 vCPUs (AMD EPYC), summing to 2.5 min."]}}